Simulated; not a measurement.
{"formula": "TaS2I2", "space_group": "P-1", "property": "electric field gradients and quadrupole couplings", "method": {"name": "r²SCAN+rVV10", "program": "dft", "known_error": "In our tests on 74 crystals, 83 quadrupole couplings of various elements lay typically 10% from the measured ones, and within 25% four times in five, though small ones can be far off."}, "notes": ["The gradients are for atoms at rest. Vzz is the tensor's principal value of largest size. A coupling is the size of eQVzz/h, for the isotope's tabulated quadrupole moment Q (Stone, IAEA, INDC(NDS)-0833, 2021). A site's number counts its element's sites in the structure's order.", "Spin–orbit coupling is left out, which can move the gradients at and beside Ta and I. In our tests it moved some heavy elements' by next to nothing, and Bi's in Bi₂Se₃ by over half.", "The remaining notes are on the crystal's structure and ground state.", "The gap in r²SCAN+rVV10 is typically 20 to 30% too narrow, by our tests."], "values": {"sites": {"Ta": {"Vzz_1e21_V_per_m2": 18.7, "asymmetry": 0.21, "isotope": "181Ta", "quadrupole_coupling_size_MHz": 1433, "highest_NQR_line_MHz": 306}, "S1": {"Vzz_1e21_V_per_m2": 18.3, "asymmetry": 0.17, "isotope": "33S", "quadrupole_coupling_size_MHz": 30.7, "highest_NQR_line_MHz": 15.4}, "S2": {"Vzz_1e21_V_per_m2": 19.4, "asymmetry": 0.16, "isotope": "33S", "quadrupole_coupling_size_MHz": 32.6, "highest_NQR_line_MHz": 16.4}, "I1": {"Vzz_1e21_V_per_m2": -41.0, "asymmetry": 0.73, "Vzz_axis": "at 89° to its shortest bond (to Ta)", "isotope": "127I", "quadrupole_coupling_size_MHz": 683, "highest_NQR_line_MHz": 189}, "I2": {"Vzz_1e21_V_per_m2": -40.6, "asymmetry": 0.74, "Vzz_axis": "at 90° to its shortest bond (to Ta)", "isotope": "127I", "quadrupole_coupling_size_MHz": 675, "highest_NQR_line_MHz": 186}}}, "structure": {"cell": {"a": 6.813, "b": 6.83, "c": 7.89, "alpha": 89.06, "beta": 64.36, "gamma": 62.89}, "sites": [["Ta", "2i", 0.1226, 0.1201, 0.4989], ["S", "2i", 0.1554, 0.9474, 0.2053], ["S", "2i", 0.181, 0.7745, 0.6252], ["I", "2i", 0.2692, 0.4191, 0.2619], ["I", "2i", 0.3308, 0.1852, 0.7393]], "relaxed_in": "r²SCAN+rVV10", "starting_structure": "a calculated one from the Alexandria database"}, "ground_state": {"method": "r²SCAN+rVV10", "program": "dft", "energy_above_hull_meV_per_atom": 25, "magnetic_order": "none"}, "notes_on_the_results": {"notes": ["By Löwdin's projections, I1's p orbital along the axis of Vzz holds 1.93 electrons, and the two across it 1.66 each on average; I2's p orbital along the axis of Vzz holds 1.92 electrons, and the two across it 1.66 each on average. These counts move charge from anions to cations, so they compare only between sites with like neighbours, and to about 0.03 electron. In our tests such counts followed large changes of a gradient, but not always those of about 10%."]}, "run_times": {"this_property": ["r²SCAN+rVV10 single point with electric field gradients (10 atoms, 168 k-points): 13 s on 16 vCPUs (Intel Xeon).", "r²SCAN+rVV10 single point (10 atoms, 168 k-points): 26 s on 16 vCPUs (Intel Xeon).", "Together these used 10 vCPU-minutes."]}}